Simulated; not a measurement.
{"formula": "Dy2OS2", "space_group": "Pnma", "property": "point defect", "of": {"defect": "interstitial Dy"}, "method": {"name": "r²SCAN supercell at one k-point, searched from several starting structures in PBEsol, corrected for its size, and set against HSE06's band edges, with the 4f electrons of Dy held in the core, as many as Dy³⁺ has", "program": "VASP 6.6.1, with our DFT code for the band edges and the permittivity, and pydefect 0.10.1 for the correction", "known_error": "This sort of defect wasn't checked systematically, but donors' levels deeper than 0.1 eV were 0.4 eV from measured ones on average, and anion vacancies' 0.6 eV; any level at which the 4f shell of Dy gains or loses an electron is missing, and so is any charge that needs one; formation energies were 0.5 eV off for Schottky and Frenkel pairs, nearly all in halides, and a like calculation of neutral oxygen vacancies was 0.8 eV off."}, "notes": ["Charges from +3 to −1 were calculated, in a supercell of 80 atoms whose images lie 10.1 Å apart. There, at one mean-value k-point, away from Γ, VASP relaxed 14 defect structures with PBEsol, and then, with r²SCAN, the best at each charge that the defect held. A relaxation stops, often at its first step in the second functional, once it is predicted to gain under 4 meV more in the first or 8 meV in the second, and that gain is counted. One that runs out of steps may have up to 50 meV left. The size correction (after Kumagai and Oba) uses a static permittivity of 15.3 to 18.1 by axis.", "Aligned by the mean electrostatic potential, HSE06's valence-band top lies 0.41 eV below r²SCAN's, and its conduction-band bottom 0.14 eV above r²SCAN's, whose gap is 2.58 eV with the supercell's settings. The 4f electrons of Dy are held in the core, so any band edge, level or trapping that they would bring is left out. Unless it is said below, a deep level stays put while those edges move, so its depth changes by that edge's shift.", "The remaining notes are on the crystal's structure and ground state.", "Dy is calculated as trivalent, with its 4f electrons held in the core, so their moment and levels are left out. Its PAW file is pslibrary's, regenerated with an added f projector that was set by agreement with VASP.", "The gap in r²SCAN is usually too narrow, but the 4f levels that are left out, above all Pr's and Tb's, can really lie inside a wide gap, and make the real one narrower still."], "caution": "Some of these results are doubtful; see the notes after them.", "structure": {"cell": {"a": 15.536, "b": 3.796, "c": 6.727}, "sites": [["Dy", "4c", 0.0408, 0.25, 0.2054], ["Dy", "4c", 0.1645, 0.25, 0.7557], ["O", "4c", 0.0307, 0.25, 0.8689], ["S", "4c", 0.3187, 0.25, 0.5454], ["S", "4c", 0.4004, 0.25, 0.0133]], "relaxed_in": "r²SCAN", "starting_structure": "a measured one from the Crystallography Open Database"}, "values": {"host_band_gap_eV": 3.13, "stable_charges": [3, 2, 1, 0], "transition_levels": [{"charges": "+3/+2", "above_valence_band_eV": 2.12, "below_conduction_band_eV": 1.01}, {"charges": "+2/+1", "above_valence_band_eV": 2.69, "below_conduction_band_eV": 0.44}, {"charges": "+1/0", "above_valence_band_eV": 3.0, "below_conduction_band_eV": 0.13}], "formation_energy_with_fermi_level_at_valence_band_top_eV": {"+3": -2.77, "+2": -0.66, "+1": 2.03, "0": 5.03, "-1": 8.4}, "formation_energy_with_fermi_level_in_mid_gap_eV": 1.92, "growth_for_these_energies": {"favours_the_defect": "most", "chemical_potentials_from_elements_at_0_K_eV": {"Dy": -2.09}, "in_equilibrium_with": ["the phases into which the crystal would decompose, in its place", "solid Dy₂S₃ (structure by analogy)", "solid Dy₅S₇ from the Materials Project"]}, "opposite_growth": {"chemical_potentials_from_elements_at_0_K_eV": {"Dy": -5.96}, "in_equilibrium_with": ["the phases into which the crystal would decompose, in its place", "solid Dy₂S₃ (structure by analogy)", "solid Dy₆S₁₁ (structure by analogy)"], "adds_to_formation_energy_eV": 3.87}, "unpaired_electrons_outside_4f_shells": {"+3": 0, "+2": 1, "+1": null, "0": null}, "capture_of_a_carrier": {"charge_before": 2, "captures": "hole", "zero_phonon_line_eV": 2.12, "relaxation_energy_eV": 0.48, "mean_phonon_energy_meV": 34, "huang_rhys_factor": 14.2, "classical_barrier_to_nonradiative_capture_eV": 1.39, "emission_peak_if_radiative_eV": 1.64, "emission_width_at_300_K_eV": 0.4}}, "ground_state": {"method": "r²SCAN", "program": "our DFT code", "energy_above_hull_meV_per_atom": 12, "magnetic_order_without_4f_moments": "none"}, "notes_on_the_results": {"notes": ["No negative state was found to be stable in the gap (though the crossing (0/−1) lies only 0.24 eV inside the conduction band).", "At a charge of +3, it has 5 S at 2.51 to 2.66 Å and 1 Dy at 3.04 Å. At a charge of +2, with one unpaired electron and 73% of the atoms' spin on two Dy, it has 5 S at 2.60 to 2.73 Å and 1 Dy at 2.99 Å. At a charge of +1, with two unpaired electrons and 61% of the atoms' spin on two Dy, it has 5 S at 2.62 to 2.76 Å and 1 Dy at 2.97 Å. At a charge of 0, with three unpaired electrons and 39% of the atoms' spin on one Dy, it has 5 S at 2.63 to 2.81 Å and 3 Dy at 2.97 to 3.15 Å.", "These energies put the crystal 12 meV per atom above its competing phases of other formulas, which is within the functional's error, so it is taken as level with them, which narrows the chemical potentials' range or fixes them. From its element at 0 K, whatever else that would form, it costs 2.09 eV less.", "At a charge of +2 the defect can capture a hole from the valence-band top, which frees 2.12 eV. The atoms then move, by 3.9 amu^½ Å in mass-weighted distance, and give 0.48 eV to phonons, so the emission peaks at 1.64 eV. Of that relaxation, 0.15 eV is the correction for the cell's size, mostly for the ions' polarisation beyond it. The motion and its forces are only those within the cell. By the forces that set off that motion, the phonons' mean energy is 34 meV, and so the Huang–Rhys factor is 14. That makes the band 0.30 eV wide at half its height in the cold, and 0.40 eV at 300 K. The two states' parabolas cross 1.4 eV up, which is the classical barrier to capture without light. Any error in HSE06's gap passes into these energies. Stiff modes rule the phonons' mean energy, so the Huang–Rhys factor is a lower bound. This isn't the light of a transition within Dy's own d or f shells, which wasn't calculated. In our tests in GaN, this method's emission peaks were 0.15 to 0.9 eV too low.", "The spin isn't settled, since with no unpaired electrons the charge of +1 lies only about 0.04 eV higher than with two; and with one unpaired electron the charge of 0 lies only about 0.03 eV higher than with three.", "O₂ is taken as no richer than at 1000 K and 1 bar, and all else is at 0 K. With the Fermi level less than 0.92 eV above the valence-band top its energy is below zero, so it would form until it had pushed the Fermi level back.", "Each charge's spin was chosen at a k-point that splits degenerate levels, and in PBEsol unless another came close there, so a higher one may be the true one. Only its likeliest places were calculated, so a lower one may have been missed. Only the nearest neighbours are listed, so longer bonds may be left out. HSE06 often makes so wide a gap too narrow, by a few tenths of an eV or, in the widest, by over 2 eV, so levels may lie further from one edge or both than is given, and one just inside the true gap may be missed. The edges' error also passes into the formation energies of charged states, and of those with a shallow or localised carrier.", "Another form of this crystal is 3 meV per atom lower, so this one may be unstable to a distortion that this supercell can't hold."]}, "run_times": {"this_property": ["Our DFT code, r²SCAN single point (20 atoms, 24 k-points): 19 s on 4 vCPUs (Intel Xeon).", "Our DFT code, HSE06 single point (20 atoms, 24 k-points): 2.0 min on 16 vCPUs (AMD EPYC).", "Our DFT code, r²SCAN single point with band energies (20 atoms, 64 k-points, bands at 4 k-points): 28 s on 4 vCPUs (Intel Xeon).", "Our DFT code, r²SCAN DFPT Γ-point phonons, permittivity and Born charges with their ground state (20 atoms, 40 k-points, 384-point k-mesh for the field's response in a reduced basis): 12 min on 16 vCPUs (AMD EPYC).", "pydefect, finite-size charge corrections, 19 runs: 1 to 3 s each on 4 vCPUs, summing to 33 s.", "Its runs, timed or not, include those on the perfect crystal, and any on an element, but not those behind its hull of competing phases."]}}